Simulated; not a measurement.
{"formula": "Ba2Ag5Ga5", "space_group": "Amm2", "property": "electric field gradients and quadrupole couplings", "method": {"name": "r²SCAN", "program": "dft", "known_error": "In our tests on 74 crystals, 83 quadrupole couplings of various elements lay typically 10% from the measured ones, and within 25% four times in five, though small ones can be far off."}, "notes": ["The gradients are for atoms at rest. Vzz is the tensor's principal value of largest size. A coupling is the size of eQVzz/h, for the isotope's tabulated quadrupole moment Q (Stone, IAEA, INDC(NDS)-0833, 2021). A site's number counts its element's sites in the structure's order."], "caution": "Some of these results are doubtful; see the notes after them.", "structure": {"cell": {"a": 5.535, "b": 10.887, "c": 8.775}, "sites": [["Ba", "2a", 0, 0, 0], ["Ba", "2b", 0.5, 0, 0.3541], ["Ag", "2a", 0, 0, 0.6065], ["Ag", "4d", 0, 0.1972, 0.3912], ["Ag", "4e", 0.5, 0.1889, 0.9467], ["Ga", "2b", 0.5, 0, 0.7527], ["Ga", "8f", 0.2503, 0.2064, 0.6663]], "relaxed_in": "r²SCAN", "starting_structure": "a calculated one, made by putting other elements into a structure from the Materials Project or the Crystallography Open Database and relaxing it with the learned potential PET-OMat"}, "values": {"sites": {"Ba1": {"Vzz_1e21_V_per_m2": 6.66, "asymmetry": 0.42, "isotope": "137Ba", "quadrupole_coupling_size_MHz": 38.0, "highest_NQR_line_MHz": 19.6}, "Ba2": {"Vzz_1e21_V_per_m2": -5.1, "asymmetry": 0.76, "isotope": "137Ba", "quadrupole_coupling_size_MHz": 29.1, "highest_NQR_line_MHz": 15.9}, "Ag1": {"Vzz_1e21_V_per_m2": 5.81, "asymmetry": 0.69}, "Ag2": {"Vzz_1e21_V_per_m2": 9.69, "asymmetry": 0.65}, "Ag3": {"Vzz_1e21_V_per_m2": 6.59, "asymmetry": 0.97}, "Ga1": {"Vzz_1e21_V_per_m2": 3.34, "asymmetry": 0.67, "Vzz_axis": "along a", "isotope": "69Ga", "quadrupole_coupling_size_MHz": 13.8, "highest_NQR_line_MHz": 7.4}, "Ga2": {"Vzz_1e21_V_per_m2": 4.02, "asymmetry": 0.83, "Vzz_axis": "at 69° to its shortest bond (to Ag)", "isotope": "69Ga", "quadrupole_coupling_size_MHz": 16.6, "highest_NQR_line_MHz": 9.2}}}, "ground_state": {"method": "r²SCAN", "program": "dft", "energy_above_hull_meV_per_atom": 31, "magnetic_order": "none"}, "notes_on_the_results": {"notes": ["By Löwdin's projections, Ga1's p orbital along the axis of Vzz holds 0.76 electrons, and the two across it 0.81 each on average; Ga2's p orbital along the axis of Vzz holds 0.72 electrons, and the two across it 0.89 each on average. These counts move charge from anions to cations, so they compare only between sites with like neighbours, and to about 0.03 electron. In our tests an imbalance of under 0.2 electron followed the gradient poorly.", "At Ba1, Ba2, Ag1, Ag2 and Ag3, a coarser mesh of k-points may change the gradient by up to a quarter, or by 0.04 × 10²¹ V/m² where it is small.", "Where the asymmetry is near 1, Vzz's sign and axis say little."]}, "run_times": {"this_property": ["r²SCAN single point with electric field gradients, 2 runs (12 atoms): 20 s (360 k-points) and 35 s (720 k-points) on 16 vCPUs (AMD EPYC).", "r²SCAN single point (12 atoms, 360 k-points): 30 s on 16 vCPUs (AMD EPYC).", "Together these used 23 vCPU-minutes."]}}